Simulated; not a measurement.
{"formula": "Ti4VZn", "space_group": "C2/m", "property": "altermagnetism and spin splitting", "method": {"name": "r²SCAN", "program": "dft", "known_error": "Its classing of a given order agreed with a second analysis for all 137 antiferromagnets in our tests, so it is as sure as the calculated order and structure."}, "notes": ["The remaining notes are on the crystal's structure and ground state.", "r²SCAN can give a metal moments that are too large, or that the real one lacks, and can choose the wrong order."], "values": {"is_altermagnet": false, "largest_spin_moment_within_a_sphere_μB": 2.14}, "structure": {"cell": {"a": 10.763, "b": 3.116, "c": 6.099, "beta": 106.6}, "sites": [["Ti", "4i", 0.3343, 0, 0.1654], ["Ti", "4i", 0.338, 0, 0.6726], ["V", "2a", 0, 0, 0], ["Zn", "2c", 0, 0, 0.5]], "relaxed_in": "r²SCAN", "starting_structure": "a calculated one from the Alexandria database"}, "ground_state": {"method": "r²SCAN", "program": "dft", "energy_above_hull_meV_per_atom": 17, "magnetic_order": "antiferromagnetic"}, "notes_on_the_results": {"notes": ["In the calculated order, spins are opposed in all of the V–V pairs at 3.12 Å. The real crystal's pattern can be another.", "It isn't an altermagnet, since a translation takes one spin's atoms to the other's, which makes the two spins' bands the same at every k-point. None of the orders that were searched is one."]}}